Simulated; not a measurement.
{"formula": "Cs2NaTl3I6", "space_group": "C2/m", "property": "relaxed structure and formation energy", "method": {"name": "r²SCAN+rVV10", "program": "our DFT code"}, "notes": ["A learned potential took the relaxation's first steps, and DFT finished it. No distortion of lower symmetry was looked for, except any that an order of spins or orbitals brings, so the crystal may be unstable against one.", "The values with spin–orbit coupling rest on a further run, with no atom moved. All the others leave it out. In our tests on six compounds, our DFT code and VASP differed by 0.01 eV per atom on average in the coupling's effect on the formation energy.", "The hull is built from a list of measured and predicted phases of these elements, in the same method. Most of those were relaxed by a learned potential and then loosely by DFT, which in a few left the potential's cell as it was.", "Without spin–orbit coupling, which lowers free atoms of Tl, Pb, Bi and Po, the cohesive energy is too high.", "A label such as Tl1 counts that element's sites, in the structure's order.", "The formation energy is relative to bcc Cs, bcc Na, hcp Tl and solid I₂.", "Our list of phases has no other structure of this formula, so none was compared.", "Without spin–orbit coupling, the gap in r²SCAN+rVV10 of a halide of Tl or Pb is typically about 10% too narrow.", "With spin–orbit coupling a gap in r²SCAN+rVV10 is usually too narrow, so it needn't be nearer the real one than the gap without."], "structure": {"cell": {"a": 8.857, "b": 15.074, "c": 8.598, "beta": 109.7}, "sites": [["Cs", "4g", 0, 0.3374, 0], ["Na", "2a", 0, 0, 0], ["Tl", "2d", 0, 0.5, 0.5], ["Tl", "4h", 0, 0.1748, 0.5], ["I", "4i", 0.2107, 0, 0.7295], ["I", "8j", 0.2305, 0.1492, 0.2507]], "relaxed_in": "r²SCAN+rVV10", "before_relaxation": {"source": "a calculated one from the Alexandria database", "space_group": "C2/m", "cell": {"a": 8.987, "b": 15.529, "c": 8.826, "beta": 110.03}, "sites": [["Cs", "4g", 0, 0.3338, 0], ["Na", "2a", 0, 0, 0], ["Tl", "2d", 0, 0.5, 0.5], ["Tl", "4h", 0, 0.1664, 0.5], ["I", "4i", 0.2157, 0, 0.7363], ["I", "8j", 0.2318, 0.148, 0.2511]]}}, "values": {"formation_energy_eV_per_atom": -1.155, "energy_above_hull_meV_per_atom": 53, "cohesive_energy_eV_per_atom": 2.69, "band_gap_eV": 3.18, "gap_is_direct": false, "least_direct_gap_eV": 3.27, "density_g_per_cm3": 5.11, "volume_Å3_per_atom": 45.03, "magnetic_order": "none", "formation_energy_with_spin_orbit_eV_per_atom": -1.106, "band_gap_with_spin_orbit_eV": 2.84, "least_direct_gap_with_spin_orbit_eV": 2.89, "dimensions_of_bonding": 3, "is_polar": false, "nearest_neighbours_Å": {"Na–I": 3.3, "Tl–I": 3.44, "Cs–I": 3.72}, "neighbours": {"Cs": "6 I (2 at 3.72, 2 at 3.73 and 2 at 3.74 Å) [CsI₆ octahedron, angles 81 to 98°]", "Na": "6 I (4 at 3.30 and 2 at 3.44 Å) [NaI₆ octahedron, angles 85 to 95°]", "Tl1": "6 I (4 at 3.45 and 2 at 3.72 Å) [TlI₆ octahedron, angles 81 to 99°]", "Tl2": "6 I (4 at 3.44 and 2 at 3.72 Å) [TlI₆ octahedron, angles 80 to 97°]", "I1": "1 Na at 3.44 Å, 3 Tl (2 at 3.44 and 1 at 3.72 Å) and 2 Cs at 3.74 Å", "I2": "1 Na at 3.30 Å, 3 Tl (1 at 3.44, 1 at 3.45 and 1 at 3.72 Å) and 2 Cs at 3.72 and 3.73 Å"}, "lowest_mixture_of_other_formulas": [{"formula": "TlI", "space_group": "Cmcm", "share_of_atoms": 0.5, "formation_energy_eV_per_atom": -0.724, "structure_is_from": "the Materials Project"}, {"formula": "CsI", "space_group": "Pm-3m", "share_of_atoms": 0.333, "formation_energy_eV_per_atom": -1.802, "structure_is_from": "the Materials Project"}, {"formula": "NaI", "space_group": "Fm-3m", "share_of_atoms": 0.167, "formation_energy_eV_per_atom": -1.472, "structure_is_from": "the Materials Project"}], "energy_above_that_mixture_meV_per_atom": 53}, "notes_on_the_results": {"notes": ["Through its 6 I, Na shares edges with 6 Tl, and corners with 6 Tl. Through its 6 I, each Tl shares edges with 2 Na and 6 Tl, and corners with 2 Na. That count leaves out Cs.", "No moments survive from a start with parallel spins.", "The band gap is indirect, from a point near k = (0.64, 0, 0) to the zone-boundary point k = (0, 0, 0.5). The least direct gap lies at the zone-boundary point k = (0, 0, 0.5). Here k is in the reciprocal axes of the conventional cell."], "on_the_method": {"known_error": "On compounds with a large volume per atom in our tests, it missed measured formation enthalpies by 0.06 eV per atom and volumes by 1.7% on average. Its competing phases and elements may have used any of our builds. Put on one zero, their energies agreed within 0.13 meV per atom in nine of ten, but about one magnetic run in fifty ended in another state."}}, "run_times": {"relaxation_and_ground_state": ["The learned potential PET-MAD, first guess at the structure, which DFT may not use (12 atoms): 8 s on 4 vCPUs (AMD EPYC).", "Our DFT code, r²SCAN+rVV10 single point (12 atoms, 3×3×3 k-mesh, spin-polarised): 20 s on 16 vCPUs (Intel Xeon).", "Our DFT code, r²SCAN+rVV10 single point (12 atoms, 18 k-points): 21 s on 4 vCPUs (Intel Xeon).", "Our DFT code, r²SCAN+rVV10 relaxation, 2 runs (12 atoms): 21 s (3×3×3 k-mesh, 7 steps) and 30 s (80 k-points, 2 steps) on 16 vCPUs (Intel Xeon).", "Our DFT code, r²SCAN+rVV10 single point with band energies, 2 runs (12 atoms, 3×3×3 k-mesh): 14 s (bands at 20 k-points) and 24 s (bands at 49 k-points) on 16 vCPUs (Intel Xeon).", "Our DFT code, r²SCAN+rVV10 single point with band energies (12 atoms, 3×3×3 k-mesh, bands at 10 k-points): 25 s on 4 vCPUs (Intel Xeon).", "Our DFT code, r²SCAN+rVV10+SOC single point with band energies, 2 runs (12 atoms, 18 k-points): 25 s (bands at 9 k-points) and 27 s (with a search for the band edges over many further k-points) on 16 vCPUs (Intel Xeon).", "Together these used 47 vCPU-minutes."]}}